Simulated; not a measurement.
{"material": "amorphous SiO₂/largely crystalline HfO₂ with an oxide layer of 75% Al and 25% Sn", "family": "dipole layers between amorphous silica and largely crystalline hafnia", "design": {"dopant": "Sn", "codopant": "Al", "share": 75}, "added_cations_1e14_per_cm2": {"Al": 5.44, "Sn": 1.81}, "method": "Learned potentials made this structure. NEP89 quenched the two films, and PET-MAD relaxed them, and then, with every mass set to 25 u, melted the middle of the stack at 5000 K, held it at 3200 K for 4.5 ps, cooled it to 1400 K in 9 ps and then to 100 K, and relaxed it. r²SCAN at 500 eV (PAW, Γ point, dipole correction) then relaxed it for up to 12 steps, towards 0.12 eV/Å. Atoms tagged 0 stayed where the potentials put them, and those tagged 2 moved as one body. The undoped stacks' and crystalline oxides' values were calculated beforehand in the DFT code, with the same PAW files. A threshold shift is the vacuum step of a blank, which is the same stack with a layer of HfO₂, less this stack's.", "check_against_measurements": "This method missed its check: for six elements, differences between mean shifts were 0.32 V off, where 0.25 was allowed and predicting no change gives 0.44. That supports a large change's direction, and not its size. The other quantities are unchecked. Measured with Al alone, in other stacks: +40 mV for each 10¹⁴/cm² (Suarez-Segovia et al., IEEE Electron Device Letters), and +0.12 V for 0.56 nm of its oxide (Zheng et al., IEEE Transactions on Electron Devices, 2022). No measured shift was compared for Sn.", "limits": "There is no silicon channel, gate metal or fixed charge, and the layer was put at the interface by hand. The potentials have no explicit long-range electrostatics. PET-MAD's energies favour large dipoles more than r²SCAN's do, so it probably exaggerates differences between layers. The slab's free faces can set its gap. The melt's height is fixed by an assumed volume for each oxide, which the added thickness mostly repeats.", "note": "This is one small glass. Its step scatters from glass to glass by 0.6 to 1.2 V, depending on the layer, so only the mean of many is a prediction. A state's shares are as the DFT code divides it among the atoms, and another division would give other shares.", "zero_of_the_shifts": "The blank only adds HfO₂ to HfO₂, which should shift nothing, yet its vacuum step lies 0.26 ± 0.05 V from that of the stack with no layer, for an unknown cause. So the zero of these shifts is unsure by about that much, and those from the blank were mostly more negative than the measured ones. This layer's mean shift is negative from the blank and positive from the stack with no layer, so the calculation doesn't show which way it moves a threshold.", "threshold_shift_of_all_cells_V": {"mean": -0.05, "standard_error": 0.076, "cells": 117, "mean_from_the_stack_with_no_layer": 0.253}, "r2SCAN": {"vacuum_step_hafnia_less_silica_eV": -2.625, "slab_gap_eV": 2.081, "highest_filled_state_shares": {"O": 0.95, "Si": 0.03, "Hf": 0.01, "Al": 0.01, "Sn": 0.01}, "lowest_empty_state_shares": {"O": 0.97, "Si": 0.0, "Hf": 0.03, "Al": 0.0, "Sn": 0.0}, "threshold_shift_V": 1.349, "largest_force_left_eV_per_angstrom": 1.193, "dopants": {"Al": {"effective_coordination_number": 4.56, "oxygen_bond_angstrom": 1.821, "share_of_its_oxygens_on_Si": 0.48, "share_of_its_oxygens_on_Hf": 0.56}, "Sn": {"effective_coordination_number": 3.63, "oxygen_bond_angstrom": 2.108, "share_of_its_oxygens_on_Si": 0.62, "share_of_its_oxygens_on_Hf": 0.5}}, "Si_O_Si_bridges": 37, "oxygens_on_one_Si": 22, "O_O_bonds": 1}, "structure_from_the_learned_potentials": {"cell_angstrom": [10.5, 10.5, 29.0], "elements": "O O O O O O Si O Si Si Si O O O O O Si Si Si O O O O O O Si Si Si O O O Si O O O O Si O O O O Si O O O O Si Si O O Si Si O O Si O O O O O Si Si Si Si O O O Si O O O Si O O Hf O O Hf Hf Hf O O O Hf O O O O Hf O O O Hf O O Hf O O O O Hf O Hf O O Hf O O O O O O Hf Hf Hf O Hf Hf O O O Hf Hf O Hf O O O Hf O Hf O O O O O O O O Hf Hf O O Hf O O Al Al Al Al Al O O O O Sn O O Al O O O O O Sn", "tags": "010001100100101110101101100111011110100001101111011100001100000110101010222211121121122122122121222111221222211122111111122211121211212121222211111111111111111111111", "positions_angstrom": [[2.609, 7.785, 8.406], [4.592, 4.908, 12.019], [5.663, 5.964, 8.623], [4.306, 8.141, 6.458], [8.296, 1.01, 6.295], [5.522, 7.402, 11.089], [7.272, 10.134, 15.465], [8.242, 5.737, 7.618], [5.286, 4.387, 8.557], [1.439, 3.776, 15.67], [10.488, 8.053, 6.572], [6.395, 3.799, 7.548], [3.042, 6.384, 10.815], [2.153, 3.563, 5.838], [5.348, 3.616, 9.958], [1.299, 9.925, 9.474], [1.448, 6.162, 11.128], [8.825, 5.439, 6.132], [1.263, 8.314, 9.196], [3.838, 4.085, 7.895], [4.61, 0.72, 10.45], [4.06, 7.26, 13.164], [0.274, 1.742, 6.128], [0.337, 9.266, 16.396], [4.38, 10.106, 12.91], [6.728, 1.001, 6.625], [0.624, 3.317, 6.372], [6.352, 6.05, 15.297], [7.731, 7.144, 9.841], [7.762, 1.198, 15.387], [6.477, 1.127, 8.253], [5.728, 0.162, 9.426], [7.527, 5.844, 16.489], [6.782, 9.704, 10.23], [4.339, 2.398, 12.205], [6.797, 8.0, 7.642], [1.272, 3.571, 9.532], [1.538, 8.068, 6.054], [9.853, 0.628, 8.322], [2.889, 5.972, 6.383], [6.051, 10.086, 6.201], [1.76, 9.201, 15.672], [0.697, 2.11, 9.953], [4.785, 4.361, 5.478], [2.785, 3.496, 10.259], [0.777, 4.966, 10.2], [3.888, 0.791, 11.963], [0.165, 0.591, 9.723], [9.567, 6.902, 5.834], [9.683, 0.191, 10.941], [6.917, 8.175, 10.827], [4.336, 6.518, 11.797], [9.976, 4.324, 5.802], [4.895, 9.647, 8.522], [7.15, 6.618, 8.435], [6.222, 2.207, 5.641], [1.892, 10.344, 18.32], [0.889, 7.588, 10.575], [7.487, 4.775, 5.369], [0.604, 3.731, 7.926], [3.409, 4.463, 6.361], [5.507, 8.925, 7.204], [6.265, 3.812, 5.927], [4.19, 3.603, 11.121], [5.825, 4.474, 15.462], [0.049, 7.833, 8.224], [10.137, 8.11, 13.088], [2.859, 7.511, 6.823], [5.644, 5.02, 18.268], [9.984, 9.557, 6.223], [7.865, 8.405, 12.114], [9.77, 0.587, 6.715], [8.919, 3.674, 21.617], [1.926, 8.925, 21.624], [7.169, 10.338, 22.102], [3.669, 1.279, 23.631], [9.5, 6.7, 14.835], [4.29, 8.658, 14.534], [1.882, 1.327, 19.637], [5.421, 2.426, 23.205], [1.143, 5.904, 12.66], [5.731, 9.911, 15.12], [3.675, 8.97, 23.582], [10.331, 9.532, 18.295], [7.267, 6.018, 19.968], [1.922, 6.203, 21.814], [7.172, 6.529, 23.626], [0.744, 5.192, 15.35], [7.171, 5.088, 22.101], [1.922, 3.675, 21.62], [8.724, 3.68, 15.787], [5.424, 3.672, 21.618], [3.67, 10.338, 22.106], [0.004, 0.189, 20.015], [8.921, 8.922, 21.62], [7.054, 3.909, 17.388], [0.172, 6.529, 23.629], [5.42, 0.951, 21.817], [7.171, 1.28, 23.627], [9.776, 5.733, 17.718], [9.606, 1.904, 15.768], [3.707, 5.174, 20.073], [8.92, 2.426, 23.202], [3.672, 3.72, 23.576], [3.511, 7.856, 19.89], [1.923, 7.674, 23.206], [1.922, 0.952, 21.816], [0.17, 1.28, 23.629], [3.673, 6.527, 23.627], [3.432, 2.564, 19.037], [8.869, 3.575, 18.423], [3.562, 6.418, 17.959], [0.171, 10.339, 22.105], [3.672, 5.088, 22.101], [9.116, 6.64, 19.397], [0.137, 5.368, 20.043], [5.282, 1.565, 19.198], [3.723, 4.341, 17.904], [6.946, 2.637, 19.241], [1.783, 4.761, 18.296], [0.354, 2.634, 19.538], [5.422, 7.675, 23.202], [1.921, 2.425, 23.204], [0.17, 8.971, 23.58], [5.256, 6.544, 19.534], [3.739, 0.195, 20.023], [7.251, 0.187, 19.826], [8.921, 0.95, 21.814], [2.058, 6.437, 19.453], [5.42, 8.923, 21.618], [3.83, 9.232, 18.426], [8.609, 8.503, 18.881], [5.422, 6.2, 21.812], [9.436, 0.987, 17.685], [7.169, 8.971, 23.577], [0.579, 7.803, 19.082], [7.171, 3.722, 23.579], [5.329, 0.056, 17.984], [0.168, 3.722, 23.576], [0.171, 5.09, 22.102], [8.922, 7.675, 23.205], [8.922, 6.202, 21.815], [5.25, 7.187, 15.581], [8.881, 1.831, 19.49], [8.187, 9.319, 14.346], [0.557, 3.087, 16.886], [9.335, 5.438, 16.014], [0.116, 4.122, 18.459], [7.03, 9.445, 18.491], [0.65, 6.797, 14.081], [8.411, 7.569, 13.737], [3.044, 3.806, 16.004], [10.14, 0.816, 13.809], [5.325, 2.71, 17.281], [7.07, 6.455, 13.912], [4.823, 2.66, 15.125], [5.738, 8.24, 18.639], [3.208, 8.99, 16.477], [1.418, 1.124, 13.666], [2.125, 0.019, 14.817], [7.68, 9.568, 16.892], [1.104, 2.644, 14.54], [2.263, 0.932, 12.161], [1.906, 7.908, 14.701], [9.38, 9.85, 12.673]]}, "structure_after_r2SCAN": {"cell_angstrom": [10.5, 10.5, 29.0], "elements": "O O O O O O Si O Si Si Si O O O O O Si Si Si O O O O O O Si Si Si O O O Si O O O O Si O O O O Si O O O O Si Si O O Si Si O O Si O O O O O Si Si Si Si O O O Si O O O Si O O Hf O O Hf Hf Hf O O O Hf O O O O Hf O O O Hf O O Hf O O O O Hf O Hf O O Hf O O O O O O Hf Hf Hf O Hf Hf O O O Hf Hf O Hf O O O Hf O Hf O O O O O O O O Hf Hf O O Hf O O Al Al Al Al Al O O O O Sn O O Al O O O O O Sn", "tags": "010001100100101110101101100111011110100001101111011100001100000110101010222211121121122122122121222111221222211122111111122211121211212121222211111111111111111111111", "positions_angstrom": [[2.609, 7.785, 8.406], [4.686, 4.898, 12.013], [5.663, 5.964, 8.623], [4.306, 8.141, 6.458], [8.296, 1.01, 6.295], [5.645, 7.447, 11.166], [7.479, 10.334, 15.388], [8.242, 5.737, 7.618], [5.286, 4.387, 8.557], [1.74, 4.06, 15.468], [10.488, 8.053, 6.572], [6.395, 3.799, 7.548], [3.164, 6.458, 10.839], [2.153, 3.563, 5.838], [5.384, 3.598, 9.952], [1.324, 9.959, 9.448], [1.559, 6.231, 11.085], [8.825, 5.439, 6.132], [1.271, 8.346, 9.165], [3.838, 4.085, 7.895], [4.659, 0.704, 10.47], [4.256, 7.151, 13.253], [0.274, 1.742, 6.128], [0.635, 9.146, 16.405], [4.394, 10.14, 12.955], [6.728, 1.001, 6.625], [0.624, 3.317, 6.372], [6.557, 6.313, 15.379], [7.774, 7.137, 9.834], [7.922, 1.426, 15.391], [6.477, 1.127, 8.253], [5.758, 0.151, 9.408], [7.805, 6.091, 16.522], [6.829, 9.714, 10.211], [4.349, 2.402, 12.217], [6.797, 8.0, 7.642], [1.324, 3.618, 9.496], [1.538, 8.068, 6.054], [9.853, 0.628, 8.322], [2.889, 5.972, 6.383], [6.051, 10.086, 6.201], [1.935, 9.504, 15.512], [0.785, 2.147, 9.925], [4.785, 4.361, 5.478], [2.829, 3.527, 10.274], [0.885, 5.033, 10.168], [3.922, 0.799, 11.944], [0.223, 0.653, 9.664], [9.567, 6.902, 5.834], [9.69, 0.351, 10.874], [7.038, 8.208, 10.822], [4.464, 6.516, 11.81], [9.976, 4.324, 5.802], [4.895, 9.647, 8.522], [7.15, 6.618, 8.435], [6.222, 2.207, 5.641], [2.162, 10.506, 18.169], [0.962, 7.646, 10.569], [7.487, 4.775, 5.369], [0.604, 3.731, 7.926], [3.409, 4.463, 6.361], [5.507, 8.925, 7.204], [6.265, 3.812, 5.927], [4.234, 3.607, 11.109], [6.194, 4.669, 15.411], [0.049, 7.833, 8.224], [10.388, 8.452, 13.084], [2.859, 7.511, 6.823], [5.755, 5.351, 18.034], [9.984, 9.557, 6.223], [8.055, 8.508, 12.056], [9.77, 0.587, 6.715], [9.219, 3.797, 21.47], [2.226, 9.048, 21.477], [7.469, 10.462, 21.956], [3.969, 1.402, 23.484], [9.697, 6.851, 14.654], [4.512, 8.701, 14.418], [2.16, 1.44, 19.53], [5.721, 2.549, 23.058], [1.248, 6.037, 12.629], [5.972, 9.984, 15.052], [3.974, 9.093, 23.435], [10.554, 9.707, 18.168], [7.545, 6.102, 19.805], [2.222, 6.326, 21.668], [7.472, 6.653, 23.48], [1.063, 5.514, 15.317], [7.471, 5.212, 21.954], [2.222, 3.798, 21.473], [8.953, 3.923, 15.718], [5.724, 3.795, 21.471], [3.97, 10.461, 21.959], [0.315, 0.382, 19.89], [9.221, 9.046, 21.474], [7.337, 4.153, 17.289], [0.472, 6.652, 23.482], [5.72, 1.075, 21.67], [7.471, 1.403, 23.48], [10.122, 5.951, 17.59], [9.789, 2.112, 15.641], [3.991, 5.474, 19.864], [9.22, 2.55, 23.055], [3.972, 3.844, 23.429], [3.7, 8.042, 19.63], [2.223, 7.797, 23.06], [2.221, 1.076, 21.669], [0.47, 1.404, 23.482], [3.973, 6.651, 23.48], [3.755, 2.688, 19.043], [9.196, 3.798, 18.306], [3.708, 7.402, 18.173], [0.471, 10.463, 21.958], [3.971, 5.212, 21.954], [9.405, 6.804, 19.248], [0.423, 5.473, 19.903], [5.674, 1.679, 19.151], [4.02, 4.289, 17.91], [7.272, 2.852, 19.136], [2.145, 5.068, 18.126], [0.728, 2.828, 19.311], [5.722, 7.798, 23.056], [2.221, 2.549, 23.058], [0.47, 9.094, 23.433], [5.658, 6.747, 19.446], [4.046, 0.3, 19.864], [7.49, 0.364, 19.691], [9.221, 1.073, 21.667], [2.151, 6.581, 19.441], [5.719, 9.046, 21.471], [4.112, 9.544, 18.107], [8.849, 8.647, 18.768], [5.722, 6.324, 21.665], [9.737, 1.16, 17.578], [7.469, 9.095, 23.43], [0.761, 7.981, 19.151], [7.471, 3.846, 23.432], [5.645, 0.295, 17.791], [0.468, 3.845, 23.429], [0.471, 5.213, 21.955], [9.222, 7.798, 23.059], [9.222, 6.325, 21.668], [5.346, 7.286, 15.786], [9.221, 2.075, 19.379], [8.425, 9.586, 14.258], [0.848, 3.316, 16.666], [9.642, 5.657, 15.888], [0.453, 4.304, 18.227], [7.314, 9.624, 18.358], [0.867, 7.095, 13.945], [8.609, 7.8, 13.645], [3.338, 4.018, 15.949], [10.206, 1.236, 13.701], [5.576, 2.953, 17.258], [7.176, 6.862, 14.015], [5.109, 2.904, 14.984], [6.008, 8.472, 18.592], [3.45, 9.385, 16.197], [1.508, 1.47, 13.56], [1.878, 0.513, 14.984], [7.99, 9.735, 16.78], [1.487, 3.087, 14.216], [2.294, 0.903, 12.124], [2.178, 8.29, 14.448], [9.544, 10.12, 12.622]]}, "run_times": ["melt and quench of 2 cells with the learned potential PET-MAD, 64 runs (165 atoms): 2,051 to 6,573 s each on 4 vCPUs (AMD EPYC, Intel Xeon).", "r²SCAN relaxation, 127 runs (165 atoms): 98 to 1,062 s each on 16 vCPUs (AMD EPYC, Intel Xeon).", "HSE06 single point, 3 runs (165 atoms): 389 to 684 s each on 16 vCPUs (AMD EPYC)."]}